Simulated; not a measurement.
{"formula": "RbInGa2I8", "space_group": "P-3", "property": "relaxed structure and formation energy", "method": {"name": "r²SCAN+rVV10", "program": "our DFT code"}, "notes": ["A learned potential took the relaxation's first steps, and DFT finished it. No distortion of lower symmetry was looked for, except any that an order of spins or orbitals brings, so the crystal may be unstable against one.", "The values with spin–orbit coupling rest on a further run, with no atom moved. All the others leave it out. In our tests on six compounds, our DFT code and VASP differed by 0.01 eV per atom on average in the coupling's effect on the formation energy.", "The hull is built from a list of measured and predicted phases of these elements, in the same method. Most of those were relaxed by a learned potential and then loosely by DFT, which in a few left the potential's cell as it was.", "A label such as I1 counts that element's sites, in the structure's order.", "The formation energy is relative to bcc Rb, fcc In, α-Ga and solid I₂.", "Our list of phases has no other structure of this formula, so none was compared.", "The gap of a halide in r²SCAN+rVV10 is typically 25 to 35% too narrow, by our tests."], "values": {"formation_energy_eV_per_atom": -0.749, "energy_above_hull_meV_per_atom": 31, "cohesive_energy_eV_per_atom": 2.51, "band_gap_eV": 2.14, "gap_is_direct": false, "least_direct_gap_eV": 2.25, "density_g_per_cm3": 4.29, "volume_Å3_per_atom": 43.72, "magnetic_order": "none", "formation_energy_with_spin_orbit_eV_per_atom": -0.736, "band_gap_with_spin_orbit_eV": 2.08, "least_direct_gap_with_spin_orbit_eV": 2.17, "dimensions_of_bonding": 3, "is_polar": false, "nearest_neighbours_Å": {"Ga–I": 2.55, "In–I": 3.4, "Rb–I": 4.24}, "neighbours": {"Rb": "12 I at 4.24 Å [RbI₁₂ cuboctahedron]", "In": "6 I at 3.40 Å [InI₆ octahedron, angles 82 to 98°]", "Ga": "4 I (1 at 2.55 and 3 at 2.56 Å) [GaI₄ tetrahedron]", "I1": "1 Ga at 2.55 Å and 3 Rb at 4.24 Å", "I2": "1 Ga at 2.56 Å, 1 In at 3.40 Å (Ga–I–In 122°) and 1 Rb at 4.24 Å"}, "lowest_mixture_of_other_formulas": [{"formula": "InGaI4", "space_group": "P2_1/c", "share_of_atoms": 0.5, "formation_energy_eV_per_atom": -0.562, "structure_is_by_analogy": true}, {"formula": "RbGaI4", "space_group": "P2_1/c", "share_of_atoms": 0.5, "formation_energy_eV_per_atom": -0.997, "structure_is_by_analogy": true}], "energy_above_that_mixture_meV_per_atom": 31}, "structure": {"cell": {"a": 7.352, "c": 11.208}, "sites": [["Rb", "1a", 0, 0, 0], ["In", "1b", 0, 0, 0.5], ["Ga", "2d", "1/3", "2/3", 0.2284], ["I", "2d", "1/3", "2/3", 0.001], ["I", "6g", -0.0064, 0.3459, 0.3012]], "relaxed_in": "r²SCAN+rVV10", "before_relaxation": {"source": "a calculated one from the Alexandria database", "space_group": "P-3", "cell": {"a": 7.609, "c": 11.683}, "sites": [["Rb", "1a", 0, 0, 0], ["In", "1b", 0, 0, 0.5], ["Ga", "2d", "1/3", "2/3", 0.2273], ["I", "2d", "1/3", "2/3", 0.0066], ["I", "6g", 0.0071, 0.3447, 0.2972]]}}, "notes_on_the_results": {"notes": ["Through its 6 I, In shares corners with 6 Ga. Through its 4 I, Ga shares corners with 3 In. That count leaves out Rb.", "No moments survive from a start with parallel spins.", "The band gap is indirect, from a point near k = (0.13, 0, 0.5) to a point near k = (0.64, −0.29, 0.35). The least direct gap lies at A. Here k is in the reciprocal axes of the conventional cell."], "on_the_method": {"known_error": "On compounds with a large volume per atom in our tests, it missed measured formation enthalpies by 0.06 eV per atom and volumes by 1.7% on average. Its competing phases and elements may have used any of our builds. Put on one zero, their energies agreed within 0.13 meV per atom in nine of ten, but about one magnetic run in fifty ended in another state."}}, "run_times": {"relaxation_and_ground_state": ["The learned potential PET-MAD, first guess at the structure, which DFT may not use (12 atoms): 12 s on 4 vCPUs (Intel Xeon).", "Our DFT code, r²SCAN+rVV10 single point, 2 runs (12 atoms, 18 k-points): 14 s and 26 s (spin-polarised) on 4 vCPUs (Intel Xeon).", "Our DFT code, r²SCAN+rVV10 relaxation, 2 runs (12 atoms): 10 s (81 k-points, 2 steps) and 12 s (18 k-points, 6 steps) on 16 vCPUs (Intel Xeon).", "Our DFT code, r²SCAN+rVV10 single point with band energies, 2 runs (12 atoms, 18 k-points): 19 s (bands at 50 k-points) and 24 s (bands at 71 k-points) on 16 vCPUs (Intel Xeon).", "Our DFT code, r²SCAN+rVV10 single point with band energies (12 atoms, 18 k-points, bands at 19 k-points): 30 s on 4 vCPUs (Intel Xeon).", "Our DFT code, r²SCAN+rVV10+SOC single point with band energies (12 atoms, 18 k-points, bands at 9 k-points): 24 s on 16 vCPUs (Intel Xeon).", "Together these used 29 vCPU-minutes."]}}